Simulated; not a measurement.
{"formula": "LiLa2FeO6", "space_group": "R-3", "property": "dielectric response", "method": {"name": "r²SCAN+U (U = 2.5 eV on Fe) finite displacements for the vibrations and the Born charges, by forces and Berry phases, and HSE06 perturbation theory for the electronic permittivity, at 0 K, in its magnetic order and averaged over that order's domains", "program": "dft", "known_error": "In our tests of this method on magnetic insulators in which HSE06 gave a value, most of them with a U, the electronic permittivity was typically 5% from the measured one (12 crystals, whose mean errors reached 10%), and the static one typically 7% (15, many measured at room temperature, whose mean errors reached 21%)."}, "notes": ["Perturbation theory here doesn't take r²SCAN with spin, so the electronic permittivity is HSE06's, on the same structure.", "The indices and the reflectance, at normal incidence, hold well below the gap and above the vibrations, and the polarisability is by Clausius and Mossotti's relation. A single permittivity is a mean over directions, and the single index and the reflectance follow from the mean electronic permittivity. The principal indices are listed lowest first, and the birefringence is their spread.", "Tensors have x along a and y in the plane of a and b, and a Born tensor is that of the atom at its site's listed position, with a row for each direction of the field.", "The listed frequencies are harmonic, at Γ and transverse, with each degenerate set given once. Stability away from Γ wasn't calculated.", "The remaining notes are on the crystal's structure and ground state.", "In our tests on oxides, the gap in r²SCAN with a U missed measured ones by 0.5 eV on average, and was about as often too wide as too narrow.", "r²SCAN+U can choose the wrong magnetic order, or give one to a crystal that really has none."], "structure": {"cell": {"a": 5.459, "c": 13.111}, "sites": [["Li", "3a", 0, 0, 0], ["La", "6c", 0, 0, 0.2497], ["Fe", "3b", 0, 0, 0.5], ["O", "18f", 0.0176, 0.4599, 0.2472]], "relaxed_in": "r²SCAN+U (U = 2.5 eV on Fe)", "starting_structure": "a calculated one from the Materials Project"}, "values": {"static_permittivity": 27.7, "electronic_permittivity": 5.64, "ionic_permittivity": 22.1, "refractive_index": 2.37, "principal_refractive_indices": [2.365, 2.379, 2.379], "birefringence": 0.014, "reflectance_below_the_gap": 0.166, "electronic_polarisability_Å3_per_formula_unit": 16.3, "static_permittivity_tensor": [[25.5, 0, 0], [0, 25.5, 0], [0, 0, 32.2]], "electronic_permittivity_tensor": [[5.66, 0, 0], [0, 5.66, 0], [0, 0, 5.6]], "born_charges_e": [{"site": "Li", "mean": 1.66, "tensor": [[1.67, -0.27, 0], [0.27, 1.67, 0], [0, 0, 1.65]]}, {"site": "La", "mean": 4.33, "tensor": [[4.44, 0.32, 0], [-0.32, 4.44, 0], [0, 0, 4.11]]}, {"site": "Fe", "mean": 3.88, "tensor": [[3.89, -0.16, 0], [0.16, 3.89, 0], [0, 0, 3.86]]}, {"site": "O", "mean": -2.37, "tensor": [[-2.2, -0.39, 0.34], [-0.32, -2.61, 0.36], [0.29, 0.52, -2.29]]}], "infrared_active_frequencies_cm-1": [139, 168, 269, 345, 379, 390, 421, 431, 583, 601], "permittivity_that_each_adds": [7.29, 9.29, 0.28, 0.31, 2.47, 0.87, 0.01, 0.62, 0.36, 0.54], "other_optical_frequencies_cm-1": [62, 127, 153, 213, 413, 445, 493, 676], "highest_polar_longitudinal_frequency_cm-1": 691}, "ground_state": {"method": "r²SCAN+U", "program": "dft", "energy_above_hull_meV_per_atom": 0, "magnetic_order": "antiferromagnetic"}, "notes_on_the_results": {"notes": ["Of the 22.1 that the ions add to the mean permittivity, 9.29 comes from the vibration at 168 cm⁻¹ (kinetic energy 44% O, 35% La and 21% Fe), 7.29 from that at 139 cm⁻¹ (47% O, 35% La and 17% Fe) and 2.47 from that at 379 cm⁻¹ (82% Li and 13% O). The polar vibrations' mean frequency, weighted by what each adds and taken over inverse squares, is 172 cm⁻¹.", "The lowest optical vibration's kinetic energy is 90% O and 10% La, and the highest one's 100% O.", "The structure's symmetry forbids piezoelectricity.", "For comparison, the crystal was relaxed again and calculated wholly in PBEsol, with a U of 3.5 eV on Fe. Its volume there is 2.3% smaller. Its gap on the k-mesh is then 1.45 eV. That gives a mean electronic permittivity of 7.05 and a static one of 29.9, with the lowest vibration at 59 cm⁻¹. That relaxation, and any run in PBEsol with phonons or Berry phases, count in this record's times, but not in its values."]}, "run_times": {"this_property": ["r²SCAN+U finite-difference Γ-point phonons with their ground state (20 atoms, 64 k-points, spin-polarised): 10 min on 16 vCPUs (AMD EPYC).", "r²SCAN+U single point with Berry-phase polarisation, 31 runs (20 atoms, 144 k-points, spin-polarised): 23 to 44 s each on 16 vCPUs, summing to 18 min.", "HSE06 single point (20 atoms, 24 k-points, spin-polarised): 32 s on 16 vCPUs (AMD EPYC).", "HSE06 DFPT permittivity and Born charges with their ground state (20 atoms, 24 k-points, further k-points of its own for the field's response, spin-polarised): 4.8 min on 32 vCPUs (AMD EPYC).", "PBEsol+U single point (20 atoms, 36 k-points, spin-polarised): 18 s on 4 vCPUs (AMD EPYC).", "PBEsol+U single point (20 atoms, 192 k-points, spin-polarised): 17 s on 16 vCPUs (AMD EPYC).", "PBEsol+U relaxation (20 atoms, 36 k-points, spin-polarised, 11 steps): 18 s on 16 vCPUs (AMD EPYC).", "PBEsol+U single point with band energies, 2 runs (20 atoms, 192 k-points, spin-polarised): 18 s (bands at 30 k-points) and 40 s (bands at 155 k-points) on 16 vCPUs (AMD EPYC).", "PBEsol+U DFPT Γ-point phonons, permittivity and Born charges with their ground state (20 atoms, 96 k-points, further k-points of its own for the field's response, spin-polarised): 2.2 min on 16 vCPUs (AMD EPYC).", "Together these used 11 vCPU-hours."]}}